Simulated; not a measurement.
{"formula": "La2Ag6Al3", "space_group": "P-62m", "property": "orbital make-up of the electronic states", "method": {"name": "r²SCAN, with Löwdin's projections of the states", "program": "our DFT code", "known_error": "In our tests on 61 crystals, our DFT code and VASP agreed within 0.05 eV on a centre and 1 point on a share nine times in ten, but another choice of orbitals often changes a share by 10 to 60% of itself, and typically moves a centre by 0.1 eV, or by 0.3 for an early metal's d and 0.7 for a metal's p."}, "notes": ["Our DFT code projects the states on free atoms' orbitals, made orthogonal by Löwdin's method, and our own script averages over energy, so counts and shares are approximate.", "A shell's centre is the mean energy of the middle 80% of its filled states, over all its element's atoms, and its marks are the means around their 10% and 90% points. Its count includes its share of the bonds, so a formally empty shell has one too.", "Energies are from the Fermi level, and states are counted down to −12 eV, or −17 for La 5d and Al 3p. A shell may have gaps between its marks, so its centre is a mean and needn't be a level. Weight in a distant band can pull a mark far out, and the centre too.", "Densities of states are of both spins, and are converged to about 5%, except beside narrow peaks and in dips. Those at the Fermi level are averaged over about 0.1 eV, so beside a steep edge they take in its tail.", "The rest of the states lies in shells that aren't named, such as most elements' outer s, or in no orbital, as between the atoms. Most metals' empty p shells aren't projected on, so their neighbours' counts and shares take in part of that weight.", "The d shell of La is wide enough to take in part of the neighbours' states, so its weight in the filled states and at the Fermi level can be too high.", "The f shell of La is empty in the free atom, so its count is mixed in from other states, and its weight in the filled states and at the Fermi level depends much on the projection."], "structure": {"cell": {"a": 7.845, "c": 4.477}, "sites": [["La", "2c", "1/3", "2/3", 0], ["Ag", "3f", 0.2035, 0, 0], ["Ag", "3g", 0.7063, 0, 0.5], ["Al", "3g", 0.3742, 0, 0.5]], "relaxed_in": "r²SCAN", "starting_structure": "a calculated one from the Alexandria database"}, "values": {"filled_shells": {"La 5d": {"electrons_per_atom": 2.3, "centre_eV": -1.98, "lower_mark_eV": -5.8, "upper_mark_eV": -0.2}, "La 4f": {"electrons_per_atom": 0.1, "centre_eV": -1.76, "lower_mark_eV": -5.4, "upper_mark_eV": -0.2}, "Ag 4d": {"electrons_per_atom": 9.8, "centre_eV": -5.13, "lower_mark_eV": -6.0, "upper_mark_eV": -4.1}, "Al 3p": {"electrons_per_atom": 2.4, "centre_eV": -2.26, "lower_mark_eV": -5.5, "upper_mark_eV": -0.3}}, "states_at_the_fermi_level_per_eV_per_atom": 0.42, "mean_states_per_eV_per_atom_in_ranges_from_the_fermi_level": {"−1.5 to 0 eV": 0.47, "−0.3 to 0 eV": 0.51, "0 to 0.3 eV": 0.41, "0 to 1.5 eV": 0.51}, "shares_at_the_fermi_level_percent": {"Al 3p": 35, "La 5d": 34, "Ag 4d": 7, "La 4f": 3, "the rest": 22}, "states_at_the_fermi_level_per_eV_per_atom_of_its_element": {"La 5d": 0.79, "La 4f": 0.074, "Ag 4d": 0.05, "Al 3p": 0.53}}, "ground_state": {"method": "r²SCAN", "program": "our DFT code", "energy_above_hull_meV_per_atom": 96, "magnetic_order": "none"}, "notes_on_the_results": {"notes": ["Within 1.5 eV of the Fermi level the density of states, per eV and atom and averaged over about 0.1 eV, is highest (0.74) at −0.40 eV. It stays above half of that from −0.88 to +0.93 eV. Within 1.5 eV of the Fermi level it is lowest (0.34) at +1.00 eV."]}, "run_times": {"this_property": ["Our DFT code, r²SCAN single point with density of states (11 atoms, 288 k-points, 1,500-point k-mesh for the density of states): 40 s on 16 vCPUs (AMD EPYC)."]}}